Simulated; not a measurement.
{"what": "The passage of one Zn atom through monolayer 1H-MoS₂ with O in place of both S atoms of one column.", "series": ["Metals through monolayer 1H-MoS₂ with O in place of both S atoms of one column (the metal changes)", "Zn through openings in monolayer 1H-MoS₂ (the opening changes)"], "method": "Plane-wave PAW DFT in our DFT code, with a smooth cutoff about 540 eV, Gaussian smearing of 0.01 eV, a dipole correction and a search for lower electronic states at each minimum and top. Structures, and every value that names no other method, are from r²SCAN+rVV10 on Γ alone, at its own lattice constant. The values of HSE06+rVV10, rev-vdW-DF2, RPBE are single points at those structures, and not their own minima or saddles. HSE06's rVV10 has our DFT code's own fitted damping. RPBE has no dispersion. Each value under energies includes the change that r²SCAN+rVV10 gave on a Γ-centred 3×3 k-mesh. The periodic cell is neutral, with one guest, and the sheet free-standing, with no substrate, metal film or field. Energies are static, with no zero-point or thermal terms, and with collinear spin and no spin–orbit coupling.", "search": "The learned potential PET-MAD-S 1.6 proposed the structures: it dropped the atom on up to ten spots of each face (or of one, where they're alike) and put it at 16 random places in the sheet, all within 2.4 Å of the defect's middle, and relaxed 14 ways through, of which 2 had their minima relaxed in DFT. The minima and tops given here were then relaxed in r²SCAN+rVV10, with every atom free and the cell fixed, the tops by a climbing elastic band. The atom was also dropped into the widest channel in r²SCAN+rVV10 itself. The path is the lowest over all those hops, which may be joined through copies by symmetry. Hops that looked far lower than the highest weren't climbed. No path was tried on which the atom stays behind in place of one of the sheet's, so a lower route may exist.", "lab_check": "The barriers are unchecked, as we found no measured one for a metal's passage through a known opening. Against related measurements, mostly on supported sheets or bulk crystals, r²SCAN+rVV10 missed two of our marks. Taking a top under the free atom's energy plus 0.3 eV as passable, it gave 4 of 5 reported outcomes (3 of them inferred with DFT's help), but not the only one that was blocked, Au at bilayer silica. For K on graphene it gave a binding 46% (0.46 eV) stronger, and a height just over 7% lower, than those on graphite, against marks of 25% and 7%. It met our marks on 6 bond lengths in graphene's holes (1.2% off on average; 4 are EXAFS fits of N-doped carbon powders) and on adatoms' sites and magnetism (5 of 6 right, but not Co's site).", "known_errors": "The search can miss a lower path or minimum. A second one, with other random starts and twice the effort, moved 5 of 58 random cases' barriers by over 0.1 eV: one down by 0.4 eV (53%), and four up by 8 to 14%. Another learned potential led DFT to a barrier over 0.1 eV lower in 2 of 27 (by 4 to 5%), and to such a deeper minimum in 1 of 28 (by 7% of its binding). Cells about twice as large moved 10 barriers by 0.05 eV on average (1.5% of their mean, but 45% of the smallest), and their binding energies by up to 7%, though the cases that depend most on the k-mesh weren't among them. In 4 cases VASP, on the same structures, differed by up to 0.02 eV in the barrier (at most 8%) and up to 0.13 eV in the binding energy (29% of that one).", "definitions": "A minimum counts if the guest has pulled none of the sheet's atoms from its place and lies within 3.2 Å of the defect's axis, or else only where no other was found. A landing is the lowest such one that an atom dropped from that side relaxed into, which can lie within the sheet, or at which the proposed paths stopped at over 2.1 Å from the middle on that side, if the way from there has the same top. A barrier is the path's top over that landing, so it leaves out the energy to get away again afterwards. The binding energy is the free atom's and the empty sheet's, less that of the deepest minimum that counts, which needn't lie on the path. A height is over the sheet's middle plane, as that lies about the atom. The solid metal is hcp Zn.", "empty_sheet": {"cell": "Mo27S52O2", "unstrained_lattice_constant_A": 3.172, "faces_are_alike": true, "widest_straight_channel_radius_to_the_nuclei_A": 1.77, "cell_moment_muB": {"r²SCAN+rVV10": 0.0, "HSE06+rVV10": 0.0, "rev-vdW-DF2": 0.0, "RPBE": 0.0}, "highest_filled_and_lowest_empty_level_from_the_upper_vacuum_eV": {"r²SCAN+rVV10": [-6.11, -4.48], "HSE06+rVV10": [-6.43, -4.36]}, "about": "This is the lowest form that was found from starts near the plain cut. One whose atoms have hopped to other sites could be lower.", "largest_move_as_the_opening_relaxed_A": 0.16}, "free_atom_moment_muB": {"r²SCAN+rVV10": 0.0, "HSE06+rVV10": 0.0, "rev-vdW-DF2": 0.0, "RPBE": 0.0}, "energies": {"barrier_from_above_eV": {"r²SCAN+rVV10": 4.89, "HSE06+rVV10": 4.44, "rev-vdW-DF2": 5.34, "RPBE": 5.58}, "binding_energy_eV": {"r²SCAN+rVV10": 0.33, "HSE06+rVV10": 0.29, "rev-vdW-DF2": 0.22, "RPBE": -0.23}, "top_over_the_free_atom_eV": {"r²SCAN+rVV10": 4.56, "HSE06+rVV10": 4.15, "rev-vdW-DF2": 5.11, "RPBE": 5.81}, "deepest_minimum_over_the_solid_metal_eV": {"r²SCAN+rVV10": 1.35}, "top_over_the_solid_metal_eV": {"r²SCAN+rVV10": 6.24}, "deepest_minimum_over_an_adatom_on_the_perfect_sheet_eV": {"r²SCAN+rVV10": -0.14, "HSE06+rVV10": -0.08, "rev-vdW-DF2": -0.07, "RPBE": 0.08}, "top_over_an_adatom_on_the_perfect_sheet_eV": {"r²SCAN+rVV10": 4.75, "HSE06+rVV10": 4.36, "rev-vdW-DF2": 5.27, "RPBE": 5.66}}, "agreement": {"barrier_from_above": "The 4 functionals span 1.14 eV (23% of r²SCAN+rVV10's value), and agree on the sign.", "binding_energy": "The 4 functionals span 0.56 eV (170% of r²SCAN+rVV10's value), and differ in sign.", "top_over_the_free_atom": "The 4 functionals span 1.66 eV (36% of r²SCAN+rVV10's value), and agree on the sign."}, "rates": {"about": "log₁₀ of the passages a second of an atom at the upper landing, by Arrhenius's law with an assumed, and not calculated, attempt frequency of 10¹³ per second. It leaves out getting away on the far side, and the atom's leaving by easier ways.", "at_100_C": {"r²SCAN+rVV10": -53.0, "HSE06+rVV10": -47.0, "rev-vdW-DF2": -59.1, "RPBE": -62.4, "spread_in_decades": 15.4}, "at_400_C": {"r²SCAN+rVV10": -23.6, "HSE06+rVV10": -20.2, "rev-vdW-DF2": -27.0, "RPBE": -28.8, "spread_in_decades": 8.5}}, "landing_from_above": {"height_A": 3.51, "nearest_neighbours_A": {"O": [2.33]}, "guest_hirshfeld_moment_muB": 0.0, "guest_bader_charge_e": 0.19, "largest_move_of_a_sheet_atom_A": 0.01, "cell_moment_muB": {"r²SCAN+rVV10": 0.0, "HSE06+rVV10": 0.0, "rev-vdW-DF2": 0.0, "RPBE": 0.0}, "highest_filled_and_lowest_empty_level_from_the_upper_vacuum_eV": {"r²SCAN+rVV10": [-5.63, -4.54], "HSE06+rVV10": [-5.73, -4.41]}}, "top_of_the_path": {"height_A": 0.0, "nearest_neighbours_A": {"O": [1.98, 1.98], "Mo": [2.39, 2.48, 2.79, 2.79]}, "guest_hirshfeld_moment_muB": 0.0, "guest_bader_charge_e": 0.73, "sheet_bonds_opened": ["Mo–O from 2.06 to 4.00 Å", "Mo–O from 2.06 to 4.00 Å"], "sheet_bonds_made": ["Mo–S from 4.10 to 2.52 Å", "Mo–S from 4.10 to 2.52 Å"], "largest_move_of_a_sheet_atom_A": 1.65, "cell_moment_muB": {"r²SCAN+rVV10": 0.0, "HSE06+rVV10": 0.0, "rev-vdW-DF2": 0.0, "RPBE": 0.0}, "highest_filled_and_lowest_empty_level_from_the_upper_vacuum_eV": {"r²SCAN+rVV10": [-5.7, -4.94], "HSE06+rVV10": [-5.99, -4.8]}, "energy_of_bending_the_sheet_alone_eV": 6.62}, "path": {"about": "From above to below, in r²SCAN+rVV10, without the finer mesh. Energies count from the landing from above, and the images' include the smearing's entropy.", "steps": [{"minimum_eV": 0.0, "height_A": 3.51, "nearest_neighbours_A": {"O": [2.33]}}, {"hop": "climbed", "top_eV": 4.85, "images_height_A": [3.51, 2.57, 2.03, 1.18, 0.0, -1.09, -2.05, -2.72, -3.51], "images_eV": [0.0, 1.17, 4.02, 4.81, 4.85, 4.81, 4.12, 0.81, 0.0], "images_cell_moment_muB": [0, 0, 0, 0, 0, 0, 0, 0, 0]}, {"minimum_eV": 0.0, "height_A": -3.51, "nearest_neighbours_A": {"O": [2.33]}}], "crosses_this_far_from_the_axis_A": 1.1, "higher_paths_tops_eV": [6.68]}, "structures": {"about": "Cartesian positions in Å, from r²SCAN+rVV10, of the guest and of 24 of the sheet's atoms about its way.", "cell": [[14.276, 8.242, 0.0], [-14.276, 8.242, 0.0], [0.0, 0.0, 17.0]], "empty": ["Mo 3.14 -1.81 0.00", "Mo 1.46 0.84 0.00", "S 3.10 0.01 1.55", "S 3.10 0.01 -1.55", "S -4.75 2.74 1.56", "Mo -1.46 0.84 0.00", "O 0.00 0.00 1.17", "O 0.00 0.00 -1.17", "Mo -3.16 3.63 0.00", "S -1.56 2.68 1.55", "S -1.56 2.68 -1.55", "Mo 0.00 3.63 0.00", "S 1.56 2.68 1.55", "S 1.56 2.68 -1.55", "Mo 3.16 3.63 0.00", "Mo -3.14 -1.81 0.00", "S -1.54 -2.69 1.55", "S -1.54 -2.69 -1.55", "Mo 0.00 -1.69 0.00", "S 1.54 -2.69 1.55", "S 1.54 -2.69 -1.55", "Mo -4.72 0.92 0.00", "S -3.10 0.01 1.55", "S -3.10 0.01 -1.55"], "landing_from_above": ["Zn -0.01 0.02 3.51", "Mo 3.14 -1.81 0.00", "Mo 1.47 0.85 0.00", "S 3.10 0.01 1.56", "S 3.10 0.01 -1.55", "S -4.75 2.74 1.56", "Mo -1.47 0.85 0.00", "O 0.00 0.00 1.18", "O 0.00 0.00 -1.17", "Mo -3.16 3.63 0.00", "S -1.56 2.68 1.56", "S -1.56 2.68 -1.55", "Mo 0.00 3.63 0.00", "S 1.56 2.68 1.56", "S 1.56 2.68 -1.55", "Mo 3.16 3.63 0.00", "Mo -3.14 -1.81 0.00", "S -1.54 -2.69 1.56", "S -1.54 -2.69 -1.55", "Mo 0.00 -1.70 0.00", "S 1.54 -2.69 1.56", "S 1.54 -2.69 -1.55", "Mo -4.72 0.92 0.00", "S -3.10 0.01 1.56", "S -3.10 0.01 -1.55"], "top_of_the_path": ["Zn -0.65 0.94 0.00", "Mo 3.29 -1.86 0.00", "Mo 1.83 0.79 0.00", "S 3.34 -0.06 1.60", "S 3.34 -0.06 -1.60", "S -4.65 2.66 1.49", "Mo -2.97 1.52 0.00", "O 0.47 -0.14 1.21", "O 0.47 -0.14 -1.21", "Mo -3.07 4.00 0.00", "S -1.59 2.80 1.57", "S -1.59 2.80 -1.57", "Mo 0.08 3.64 0.00", "S 1.65 2.65 1.55", "S 1.65 2.65 -1.55", "Mo 3.19 3.60 0.00", "Mo -3.23 -1.77 0.00", "S -1.48 -2.54 1.52", "S -1.48 -2.54 -1.52", "Mo 0.24 -1.70 0.00", "S 1.68 -2.74 1.57", "S 1.68 -2.74 -1.57", "Mo -5.21 0.63 0.00", "S -3.53 -0.10 1.64", "S -3.53 -0.10 -1.64"]}, "run_times": ["relaxation with r²SCAN+rVV10 in our DFT code (3 atoms): 6 s on 8 vCPUs (AMD EPYC).", "starting structures, relaxed by the learned potential PET-MAD-S 1.6 (81 atoms): 46 s on 4 vCPUs (AMD EPYC).", "r²SCAN+rVV10 relaxations in our DFT code, with searches for lower electronic states, 10 runs (81 to 82 atoms): 117 to 1,180 s each on 16 vCPUs (AMD EPYC, Intel Xeon).", "a search for resting places and paths, by the learned potential PET-MAD-S 1.6 (82 atoms): 1,171 s on 8 vCPUs (AMD EPYC).", "r²SCAN+rVV10 climbing elastic band in our DFT code, with a search for lower electronic states at its top, 3 runs (82 atoms): 739 to 5,994 s each on 16 vCPUs (AMD EPYC, Intel Xeon).", "single points in our DFT code, with searches for lower electronic states, by r²SCAN+rVV10, rev-vdW-DF2, RPBE, 4 runs (1 to 82 atoms): 28 to 1,743 s each on 16 vCPUs (AMD EPYC, Intel Xeon).", "HSE06+rVV10 single point in our DFT code, started from r²SCAN+rVV10's, with searches for lower electronic states, 2 runs (82 atoms): 43 to 61 s each on one H100.", "single points in our DFT code, with searches for lower electronic states, by r²SCAN+rVV10 (81 atoms): 229 s on 16 vCPUs (Intel Xeon).", "HSE06+rVV10 single point in our DFT code, started from r²SCAN+rVV10's, with searches for lower electronic states, 2 runs (1 to 81 atoms): 15 to 44 s each on one H200.", "r²SCAN+rVV10 relaxation of the solid metal in our DFT code (2 atoms): 17 s on 8 vCPUs (AMD EPYC)."]}